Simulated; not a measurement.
{"formula": "Cd2Sn2Sb3P", "space_group": "C2", "property": "effective masses", "method": {"name": "r²SCAN+rVV10 without spin–orbit coupling or phonons, as the bare bands' conductivity masses, averaged over each edge's carriers at 300 K", "program": "The DFT code and BoltzTraP2 26.3.1", "known_error": "Our tests don't cover masses that fail their checks, or that are from a gap under 0.1 eV."}, "notes": ["Carrier masses, by BoltzTraP2 on the DFT code's bands in r²SCAN+rVV10 without spin–orbit coupling, whose gap is 0.08 eV. They are averaged over the carriers in all of a band edge's valleys at 300 K, with one relaxation time. The figures in these notes are only a guide, and aren't given as values."], "caution": "Some of these results are doubtful; see the notes after them.", "values": {"electron_mass_mₑ": null, "hole_mass_mₑ": null}, "structure": {"cell": {"a": 13.969, "b": 6.405, "c": 6.342, "beta": 116.16}, "sites": [["Cd", "4c", 0.1146, 0, 0.8412], ["Sn", "4c", 0.121, 0.4641, 0.3846], ["Sb", "2a", 0, 0.7269, 0], ["Sb", "4c", 0.2497, 0.7255, 0.7581], ["P", "2b", 0, 0.2409, 0.5]], "relaxed_in": "r²SCAN+rVV10", "starting_structure": "a calculated one from the Open Quantum Materials Database"}, "ground_state": {"method": "r²SCAN+rVV10", "program": "dft", "energy_above_hull_meV_per_atom": 17, "magnetic_order": "none"}, "notes_on_the_results": {"notes": ["Electrons, whose edge lies at Γ: 0.017 mₑ at 5° from a, 0.027 at 5° from the normal to the ab plane and 0.028 along b, with a harmonic mean of 0.023. Their density-of-states mass, with all bands and valleys, is 0.019 mₑ. At the edge's own wavevector, the next band lies 1.26 eV higher. Among the states within 0.1 eV of the edge, that vertical distance falls to about 1.16 eV.", "Holes, whose edge lies at Γ: 0.11 mₑ at 14° from a, 0.39 along b and 0.89 at 14° from the normal to the ab plane, with a harmonic mean of 0.23. Their density-of-states mass, with all bands and valleys, is 0.40 mₑ. At the edge's own wavevector, the next band lies 0.11 eV lower. Among the states within 0.1 eV of the edge, that vertical distance falls to about 0.03 eV.", "With a gap under 0.1 eV the masses are unsure, since a slight error in the levels could close it, or change a light mass greatly.", "The remaining notes are on the crystal's structure and ground state.", "In r²SCAN+rVV10, a gap as narrow as this crystal's is often half the real one, or less."]}, "run_times": {"this_property": ["r²SCAN+rVV10 single point with band energies, 6 runs (8 atoms, 200 k-points): from 22 s (bands at 58 k-points) to 59 s (bands at 320 k-points) on 16 vCPUs, summing to 3.6 min.", "BoltzTraP2, band interpolation and Boltzmann transport (8 atoms, 4 bands, 756 irreducible k-points): 38 s on 4 vCPUs (AMD EPYC).", "Together these used 61 vCPU-minutes."]}}